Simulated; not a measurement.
{"series": "recombinative desorption, as the site changes (reaction: H* + H* → H₂(g); crystal: Ge; face: (001)-2×1; cover of the other sites: H; top layers: with its top layer of Si)", "what_changes": "the site", "about": "These values are gathered from the members' own records, and the series may have further members that aren't given here. A pair of members is compared in the methods that have both. The methods disagree on it if two put it in opposite orders, each by more than any stated margin, and it's otherwise too close to tell if one is within that margin. Signs are counted likewise. A percentage is null where the mean size is within the margin. Agreement between methods doesn't show that they're right.", "quantities": [{"quantity": "the barrier from the lowest earlier minimum on the surface to the saddle, in eV", "methods_and_checks": [{"for": ["at neighbouring atoms of two dimers in one row (Si–H and Si–H)", "with one atom from each of two neighbouring top atoms that aren't dimerised (SiH–H and SiH–H)"], "about": "Plane-wave PAW DFT on slabs in the DFT code, with no zero-point terms. A learned potential proposed the structures, r²SCAN+rVV10 converged them, and any other method is a single point on those. This sort of step missed our check against measurements. Against 6 measured barriers to the desorption of H₂ from Si, Ge and diamond, and of HCl and HBr from Ge, with zero-point terms added and the lowest of our mechanisms for each, r²SCAN+rVV10 was off by 0.33 eV on average (15% of their mean size), and too high in 4. On the same structures the error was 0.34 eV (15%) in HSE06-D3(BJ), 0.43 eV (19%) in rev-vdW-DF2, 0.49 eV (21%) in RPBE. Of 8 differences over 0.3 eV between those cases, r²SCAN+rVV10 had the right sign in 8, and was off by 0.63 eV (39%) on average. Most of the references rest on desorption peaks with an assumed prefactor, and are uncertain by about 15%. The largest misses, on diamond, are each for one mechanism. RPBE has no dispersion term, so can put a state that dispersion binds, as it does a large adsorbed molecule, far too high. The methods' agreement is therefore also counted without it."}, {"for": ["at the two atoms of one dimer (Si–H and Si–H)", "with both atoms from the first of two neighbouring top atoms that aren't dimerised (SiH–H and SiH–H)"], "about": "Plane-wave PAW DFT on slabs in the DFT code, with no zero-point terms. A learned potential proposed the structures, r²SCAN+rVV10 converged them, and any other method is a single point on those. This sort of step missed our check against measurements. Against 6 measured barriers to the desorption of H₂ from Si, Ge and diamond, and of HCl and HBr from Ge, with zero-point terms added and the lowest of our mechanisms for each, r²SCAN+rVV10 was off by 0.33 eV on average (15% of their mean size), and too high in 4. On the same structures the error was 0.34 eV (15%) in HSE06-D3(BJ), 0.43 eV (19%) in rev-vdW-DF2, 0.49 eV (21%) in RPBE. Of 8 differences over 0.3 eV between those cases, r²SCAN+rVV10 had the right sign in 8, and was off by 0.63 eV (39%) on average. Most of the references rest on desorption peaks with an assumed prefactor, and are uncertain by about 15%. The largest misses, on diamond, are each for one mechanism. RPBE has no dispersion term, so can put a state that dispersion binds, as it does a large adsorbed molecule, far too high. The methods' agreement is therefore also counted without it. A value “on a cluster” is a hybrid's on the slab, corrected to the named method on a cluster that is cut from it, and so isn't independent of that hybrid's."}], "members": [{"member": "at neighbouring atoms of two dimers in one row (Si–H and Si–H)", "r²SCAN+rVV10": 2.35, "HSE06-D3(BJ)": 2.34, "rev-vdW-DF2": 2.06, "RPBE": 2.11}, {"member": "at the two atoms of one dimer (Si–H and Si–H)", "r²SCAN+rVV10": 2.64, "HSE06-D3(BJ)": 2.6, "rev-vdW-DF2": 2.42, "RPBE": 2.44, "ωB97M-V on a cluster": 2.84}, {"member": "with both atoms from the first of two neighbouring top atoms that aren't dimerised (SiH–H and SiH–H)", "note": "Only a part of the step has a saddle."}, {"member": "with one atom from each of two neighbouring top atoms that aren't dimerised (SiH–H and SiH–H)", "r²SCAN+rVV10": 2.7, "HSE06-D3(BJ)": 2.69, "rev-vdW-DF2": 2.56, "RPBE": 2.55, "ωB97M-V": 3.14}], "agreement": {"margin": 0.03, "all methods but RPBE and ωB97M-V on a cluster": {"on_each_member's_sign": {"agree": 3, "disagree": 0}, "on_each_pair's_order": {"agree": 3, "disagree": 0}}, "all methods": {"on_each_member's_sign": {"agree": 3, "disagree": 0}, "on_each_pair's_order": {"agree": 3, "disagree": 0}}, "HSE06-D3(BJ) against r²SCAN+rVV10": {"on_each_member's_sign": {"agree": 3, "disagree": 0}, "on_each_pair's_order": {"agree": 3, "disagree": 0}, "mean_difference": -0.02, "mean_absolute_difference_as_percent_of_the_mean_size": 0.8, "mean_absolute_difference_in_changes_between_members_as_percent_of_their_mean_size": 8.6}, "rev-vdW-DF2 against r²SCAN+rVV10": {"on_each_member's_sign": {"agree": 3, "disagree": 0}, "on_each_pair's_order": {"agree": 3, "disagree": 0}, "mean_difference": -0.217, "mean_absolute_difference_as_percent_of_the_mean_size": 8.5, "mean_absolute_difference_in_changes_between_members_as_percent_of_their_mean_size": 42.9}, "RPBE against r²SCAN+rVV10": {"on_each_member's_sign": {"agree": 3, "disagree": 0}, "on_each_pair's_order": {"agree": 3, "disagree": 0}, "mean_difference": -0.197, "mean_absolute_difference_as_percent_of_the_mean_size": 7.7, "mean_absolute_difference_in_changes_between_members_as_percent_of_their_mean_size": 25.7}}}, {"quantity": "the largest rise on the whole way from the reactants to the products, any desorption included, in eV", "methods_and_checks": [{"for": ["at neighbouring atoms of two dimers in one row (Si–H and Si–H)", "with one atom from each of two neighbouring top atoms that aren't dimerised (SiH–H and SiH–H)"], "about": "Plane-wave PAW DFT on slabs in the DFT code, with no zero-point terms. A learned potential proposed the structures, r²SCAN+rVV10 converged them, and any other method is a single point on those. This sort of step missed our check against measurements. Against 6 measured barriers to the desorption of H₂ from Si, Ge and diamond, and of HCl and HBr from Ge, with zero-point terms added and the lowest of our mechanisms for each, r²SCAN+rVV10 was off by 0.33 eV on average (15% of their mean size), and too high in 4. On the same structures the error was 0.34 eV (15%) in HSE06-D3(BJ), 0.43 eV (19%) in rev-vdW-DF2, 0.49 eV (21%) in RPBE. Of 8 differences over 0.3 eV between those cases, r²SCAN+rVV10 had the right sign in 8, and was off by 0.63 eV (39%) on average. Most of the references rest on desorption peaks with an assumed prefactor, and are uncertain by about 15%. The largest misses, on diamond, are each for one mechanism. RPBE has no dispersion term, so can put a state that dispersion binds, as it does a large adsorbed molecule, far too high. The methods' agreement is therefore also counted without it."}, {"for": ["at the two atoms of one dimer (Si–H and Si–H)", "with both atoms from the first of two neighbouring top atoms that aren't dimerised (SiH–H and SiH–H)"], "about": "Plane-wave PAW DFT on slabs in the DFT code, with no zero-point terms. A learned potential proposed the structures, r²SCAN+rVV10 converged them, and any other method is a single point on those. This sort of step missed our check against measurements. Against 6 measured barriers to the desorption of H₂ from Si, Ge and diamond, and of HCl and HBr from Ge, with zero-point terms added and the lowest of our mechanisms for each, r²SCAN+rVV10 was off by 0.33 eV on average (15% of their mean size), and too high in 4. On the same structures the error was 0.34 eV (15%) in HSE06-D3(BJ), 0.43 eV (19%) in rev-vdW-DF2, 0.49 eV (21%) in RPBE. Of 8 differences over 0.3 eV between those cases, r²SCAN+rVV10 had the right sign in 8, and was off by 0.63 eV (39%) on average. Most of the references rest on desorption peaks with an assumed prefactor, and are uncertain by about 15%. The largest misses, on diamond, are each for one mechanism. RPBE has no dispersion term, so can put a state that dispersion binds, as it does a large adsorbed molecule, far too high. The methods' agreement is therefore also counted without it. A value “on a cluster” is a hybrid's on the slab, corrected to the named method on a cluster that is cut from it, and so isn't independent of that hybrid's."}], "members": [{"member": "at neighbouring atoms of two dimers in one row (Si–H and Si–H)", "r²SCAN+rVV10": 2.35, "HSE06-D3(BJ)": 2.34, "rev-vdW-DF2": 2.17, "RPBE": 2.11}, {"member": "at the two atoms of one dimer (Si–H and Si–H)", "r²SCAN+rVV10": 2.64, "HSE06-D3(BJ)": 2.6, "rev-vdW-DF2": 2.42, "RPBE": 2.44, "ωB97M-V on a cluster": 2.84}, {"member": "with both atoms from the first of two neighbouring top atoms that aren't dimerised (SiH–H and SiH–H)", "note": "Its own record lists a doubt. One of its bonds parts where no saddle was located, so its value may be too low.", "r²SCAN+rVV10": 1.99, "CCSD(T) on a cluster": 2.17, "HSE06-D3(BJ)": 2.02, "rev-vdW-DF2": 1.86, "RPBE": 1.9, "ωB97M-V": 2.11}, {"member": "with one atom from each of two neighbouring top atoms that aren't dimerised (SiH–H and SiH–H)", "r²SCAN+rVV10": 2.7, "HSE06-D3(BJ)": 2.69, "rev-vdW-DF2": 2.56, "RPBE": 2.55, "ωB97M-V": 3.14}], "agreement": {"margin": 0.03, "all methods but RPBE and ωB97M-V on a cluster and CCSD(T) on a cluster": {"on_each_member's_sign": {"agree": 4, "disagree": 0}, "on_each_pair's_order": {"agree": 6, "disagree": 0}}, "all methods": {"on_each_member's_sign": {"agree": 4, "disagree": 0}, "on_each_pair's_order": {"agree": 6, "disagree": 0}}, "HSE06-D3(BJ) against r²SCAN+rVV10": {"on_each_member's_sign": {"agree": 4, "disagree": 0}, "on_each_pair's_order": {"agree": 6, "disagree": 0}, "mean_difference": -0.0075, "mean_absolute_difference_as_percent_of_the_mean_size": 0.9, "mean_absolute_difference_in_changes_between_members_as_percent_of_their_mean_size": 8.7}, "rev-vdW-DF2 against r²SCAN+rVV10": {"on_each_member's_sign": {"agree": 4, "disagree": 0}, "on_each_pair's_order": {"agree": 6, "disagree": 0}, "mean_difference": -0.168, "mean_absolute_difference_as_percent_of_the_mean_size": 6.9, "mean_absolute_difference_in_changes_between_members_as_percent_of_their_mean_size": 12.8}, "ωB97M-V against r²SCAN+rVV10": {"on_each_member's_sign": {"agree": 2, "disagree": 0}, "on_each_pair's_order": {"agree": 1, "disagree": 0}, "mean_difference": 0.28, "mean_absolute_difference_as_percent_of_the_mean_size": 11.9, "mean_absolute_difference_in_changes_between_members_as_percent_of_their_mean_size": 45.1}, "RPBE against r²SCAN+rVV10": {"on_each_member's_sign": {"agree": 4, "disagree": 0}, "on_each_pair's_order": {"agree": 6, "disagree": 0}, "mean_difference": -0.17, "mean_absolute_difference_as_percent_of_the_mean_size": 7.0, "mean_absolute_difference_in_changes_between_members_as_percent_of_their_mean_size": 20.7}}}, {"quantity": "the reaction energy, in eV", "methods_and_checks": [{"for": ["at neighbouring atoms of two dimers in one row (Si–H and Si–H)", "with one atom from each of two neighbouring top atoms that aren't dimerised (SiH–H and SiH–H)"], "about": "Plane-wave PAW DFT on slabs in the DFT code, with no zero-point terms. A learned potential proposed the structures, r²SCAN+rVV10 converged them, and any other method is a single point on those. This sort of step missed our check against measurements. Against 6 measured barriers to the desorption of H₂ from Si, Ge and diamond, and of HCl and HBr from Ge, with zero-point terms added and the lowest of our mechanisms for each, r²SCAN+rVV10 was off by 0.33 eV on average (15% of their mean size), and too high in 4. On the same structures the error was 0.34 eV (15%) in HSE06-D3(BJ), 0.43 eV (19%) in rev-vdW-DF2, 0.49 eV (21%) in RPBE. Of 8 differences over 0.3 eV between those cases, r²SCAN+rVV10 had the right sign in 8, and was off by 0.63 eV (39%) on average. Most of the references rest on desorption peaks with an assumed prefactor, and are uncertain by about 15%. The largest misses, on diamond, are each for one mechanism. RPBE has no dispersion term, so can put a state that dispersion binds, as it does a large adsorbed molecule, far too high. The methods' agreement is therefore also counted without it."}, {"for": ["at the two atoms of one dimer (Si–H and Si–H)", "with both atoms from the first of two neighbouring top atoms that aren't dimerised (SiH–H and SiH–H)"], "about": "Plane-wave PAW DFT on slabs in the DFT code, with no zero-point terms. A learned potential proposed the structures, r²SCAN+rVV10 converged them, and any other method is a single point on those. This sort of step missed our check against measurements. Against 6 measured barriers to the desorption of H₂ from Si, Ge and diamond, and of HCl and HBr from Ge, with zero-point terms added and the lowest of our mechanisms for each, r²SCAN+rVV10 was off by 0.33 eV on average (15% of their mean size), and too high in 4. On the same structures the error was 0.34 eV (15%) in HSE06-D3(BJ), 0.43 eV (19%) in rev-vdW-DF2, 0.49 eV (21%) in RPBE. Of 8 differences over 0.3 eV between those cases, r²SCAN+rVV10 had the right sign in 8, and was off by 0.63 eV (39%) on average. Most of the references rest on desorption peaks with an assumed prefactor, and are uncertain by about 15%. The largest misses, on diamond, are each for one mechanism. RPBE has no dispersion term, so can put a state that dispersion binds, as it does a large adsorbed molecule, far too high. The methods' agreement is therefore also counted without it. A value “on a cluster” is a hybrid's on the slab, corrected to the named method on a cluster that is cut from it, and so isn't independent of that hybrid's."}], "members": [{"member": "at neighbouring atoms of two dimers in one row (Si–H and Si–H)", "r²SCAN+rVV10": 2.28, "HSE06-D3(BJ)": 2.31, "rev-vdW-DF2": 2.17, "RPBE": 2.04}, {"member": "at the two atoms of one dimer (Si–H and Si–H)", "r²SCAN+rVV10": 2.15, "HSE06-D3(BJ)": 2.12, "rev-vdW-DF2": 1.84, "RPBE": 1.75, "ωB97M-V on a cluster": 2.27}, {"member": "with both atoms from the first of two neighbouring top atoms that aren't dimerised (SiH–H and SiH–H)", "note": "Its own record lists a doubt.", "r²SCAN+rVV10": 1.77, "CCSD(T) on a cluster": 1.94, "HSE06-D3(BJ)": 1.78, "rev-vdW-DF2": 1.47, "RPBE": 1.34, "ωB97M-V": 1.94}, {"member": "with one atom from each of two neighbouring top atoms that aren't dimerised (SiH–H and SiH–H)", "r²SCAN+rVV10": 0.25, "HSE06-D3(BJ)": 0.28, "rev-vdW-DF2": 0.18, "RPBE": -0.03, "ωB97M-V": 0.41}], "agreement": {"margin": 0.03, "all methods but RPBE and ωB97M-V on a cluster and CCSD(T) on a cluster": {"on_each_member's_sign": {"agree": 4, "disagree": 0}, "on_each_pair's_order": {"agree": 6, "disagree": 0}}, "all methods": {"on_each_member's_sign": {"agree": 3, "disagree": 0, "too_close_to_tell": 1}, "on_each_pair's_order": {"agree": 6, "disagree": 0}}, "HSE06-D3(BJ) against r²SCAN+rVV10": {"on_each_member's_sign": {"agree": 4, "disagree": 0}, "on_each_pair's_order": {"agree": 6, "disagree": 0}, "mean_difference": 0.01, "mean_absolute_difference_as_percent_of_the_mean_size": 1.6, "mean_absolute_difference_in_changes_between_members_as_percent_of_their_mean_size": 3.1}, "rev-vdW-DF2 against r²SCAN+rVV10": {"on_each_member's_sign": {"agree": 4, "disagree": 0}, "on_each_pair's_order": {"agree": 6, "disagree": 0}, "mean_difference": -0.197, "mean_absolute_difference_as_percent_of_the_mean_size": 12.2, "mean_absolute_difference_in_changes_between_members_as_percent_of_their_mean_size": 14.1}, "ωB97M-V against r²SCAN+rVV10": {"on_each_member's_sign": {"agree": 2, "disagree": 0}, "on_each_pair's_order": {"agree": 1, "disagree": 0}, "mean_difference": 0.165, "mean_absolute_difference_as_percent_of_the_mean_size": 16.3, "mean_absolute_difference_in_changes_between_members_as_percent_of_their_mean_size": 0.7}, "RPBE against r²SCAN+rVV10": {"on_each_member's_sign": {"agree": 3, "disagree": 0, "too_close_to_tell": 1}, "on_each_pair's_order": {"agree": 6, "disagree": 0}, "mean_difference": -0.337, "mean_absolute_difference_as_percent_of_the_mean_size": 20.9, "mean_absolute_difference_in_changes_between_members_as_percent_of_their_mean_size": 10.7}}}]}